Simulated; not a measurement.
{"material": "amorphous In₇₄Zn₂₀W₆ oxide", "family": "amorphous oxide semiconductors", "design": {"base": "In", "second": "W", "second_percent": 6, "third": "Zn", "third_percent": 20, "fourth": null, "fourth_percent": 0}, "nominal_atomic_percent": {"In": 29.72, "O": 59.84, "W": 2.41, "Zn": 8.03}, "method": "One cell of this glass, which learned potentials quenched from the melt and DFT then relaxed. One cell's values scatter about the glass's. Springs kept the hot anions from pairing. So fast a quench leaves more disorder than a real glass has, and the composition may really crystallise or unmix. VASP then calculated the cells in r²SCAN+rVV10 at one k-point, without spin. A cell counts as relaxed if no force is over 0.15 eV/Å. A learned potential proposes how the ions follow a strain or a field, and directions in which it slides are pinned. That can leave one cell's modulus a fifth too high. The moduli are Voigt's averages, an upper bound. Neighbours are counted within 1.32 times the cation's usual distance to its three nearest anions, and their means are over the cations. The mean bond length averages each kind of bond's median. The formation energy is from the elements' crystals and molecules, whose runs had their own cutoff and k-meshes, with no correction. The electrons' responses are plain r²SCAN's. ε∞ is from our DFT code, by perturbation theory on a 3×3×3 mesh, with the cells as VASP had relaxed them. The ions' part of κ is VASP's, with Born charges from a finite field at one k-point. The spectrum is VASP's, of independent electrons on a 3×3×3 mesh, with the empty bands raised by HSE06's shift. Tauc's line is fitted where α is 30,000 to 200,000 per cm, and no gap is given where it ends well below the cells' lowest transitions. The index is at 633 nm, from our DFT code's ε∞, with that spectrum's dispersion.", "check_against_measurements": {"summary": "Against measurements on dense films and bulk glasses of oxides and oxynitrides, this method's mean error, and its root-mean-square error in a change, were: density 1% low and 5% (45 cases); Young's modulus 18% low and 21% (29 cases); index 1% high and 3% (34 cases); dielectric constant κ 3% low and 37% (76 cases); Tauc gap 13% low and 23% (31 cases, and 1 with no value). Over amorphous materials of all sorts, they were 1% high and 2% for 50 bond lengths, and 1% high and 13% for 53 coordination numbers. No formation energy or thermal conductivity was compared. Those cases had ε∞ from VASP's finite field at one k-point, so the index and κ with our DFT code's ε∞ haven't been compared with measurements.", "properties": {"density": {"bar": "met", "least_change_taken_as_resolved": "12%"}, "Young's modulus": {"bar": "missed, with an error in a change of 21% (23% among films), against a bar of 11% and 64% for predicting no change", "least_change_taken_as_resolved": "26%"}, "refractive index": {"bar": "missed, with an error in a change of 4.1% among films, against a bar of 3.5% and 19% for predicting no change", "least_change_taken_as_resolved": "7%"}, "dielectric constant κ": {"bar": "missed, with an error in a change of 37% (45% among films), against a bar of 15% and 90% for predicting no change", "least_change_taken_as_resolved": "57%"}, "mean bond length": {"bar": "missed, with an error in a change of 2.7% among films, against a bar of 2% and 22% for predicting no change", "least_change_taken_as_resolved": "4%"}, "mean coordination number": {"bar": "missed, with an error in a change of 13% (15% among films), against a bar of 10% and 69% for predicting no change", "least_change_taken_as_resolved": "17%"}}}, "atoms_in_the_cell": {"In": 30, "O": 59, "W": 2, "Zn": 8}, "density_g_per_cm3": 6.73, "youngs_modulus_gpa": 101.733, "mean_coordination": 5.25, "mean_bond_length_angstrom": 2.108, "formation_energy_ev_per_atom": -1.777, "static_dielectric_constant": 16.246, "refractive_index": 2.183, "bulk_modulus_gpa": 102.647, "shear_modulus_gpa": 38.107, "electronic_dielectric_constant": 4.48, "hse06_gap_between_levels_at_gamma_ev": 2.371, "failures": [], "structure_from_the_learned_potential": {"cubic_cell_side_angstrom": 10.942, "positions_angstrom": {"In": [[4.656, 8.488, 8.045], [5.363, 4.979, 8.169], [2.77, 3.225, 8.303], [4.135, 3.307, 5.388], [4.281, 5.931, 2.541], [7.662, 8.681, 5.558], [4.909, 0.134, 6.072], [6.415, 6.818, 10.544], [6.467, 8.965, 2.511], [0.322, 3.078, 6.151], [0.28, 5.176, 9.482], [1.738, 0.57, 4.15], [3.879, 8.629, 4.608], [3.061, 6.12, 10.411], [1.971, 0.229, 7.456], [4.472, 0.892, 2.465], [9.821, 3.397, 0.873], [2.057, 6.093, 6.586], [1.699, 2.069, 0.096], [10.562, 8.043, 7.81], [7.542, 2.595, 6.019], [0.225, 8.382, 4.004], [7.482, 10.008, 8.616], [8.415, 5.181, 7.449], [2.772, 8.985, 1.586], [6.332, 5.888, 4.899], [1.623, 3.622, 3.288], [4.299, 0.322, 9.965], [9.65, 1.716, 9.052], [9.066, 0.335, 3.487]], "O": [[4.57, 6.679, 9.102], [4.322, 5.239, 4.506], [2.482, 4.126, 10.232], [2.403, 5.128, 2.087], [6.468, 3.057, 4.22], [9.005, 9.339, 7.129], [2.578, 10.872, 2.377], [10.916, 3.036, 9.979], [5.991, 10.777, 1.462], [2.464, 2.166, 6.458], [9.064, 10.774, 9.727], [9.358, 4.073, 5.816], [5.97, 2.919, 1.418], [0.569, 0.185, 10.84], [3.651, 4.653, 7.032], [0.623, 2.667, 1.718], [6.35, 0.647, 9.584], [8.236, 6.636, 5.678], [10.863, 1.256, 7.342], [3.761, 1.746, 0.598], [9.768, 6.276, 8.461], [10.476, 5.472, 0.487], [3.327, 9.492, 10.525], [3.611, 7.607, 6.431], [2.809, 10.44, 5.567], [1.037, 9.485, 8.139], [10.34, 8.517, 10.204], [1.004, 4.351, 7.682], [8.915, 10.714, 1.384], [0.285, 7.276, 5.904], [10.792, 10.361, 4.542], [8.205, 9.354, 3.686], [4.833, 5.508, 0.532], [7.131, 5.365, 9.213], [3.342, 2.298, 3.69], [10.37, 6.648, 3.125], [4.012, 10.483, 7.966], [2.494, 1.364, 9.207], [5.068, 10.423, 4.059], [8.29, 2.376, 10.739], [5.931, 7.882, 4.511], [2.208, 8.101, 3.502], [7.524, 7.584, 1.184], [0.106, 9.211, 1.82], [8.202, 2.854, 8.003], [4.566, 8.003, 2.216], [6.431, 5.293, 2.872], [6.301, 8.578, 9.426], [8.606, 4.585, 2.072], [4.976, 3.229, 9.236], [1.655, 6.76, 8.78], [1.138, 4.797, 4.98], [8.404, 2.16, 2.642], [8.383, 0.817, 5.416], [0.403, 2.109, 4.305], [5.472, 2.037, 6.415], [6.566, 4.598, 6.507], [1.865, 7.432, 0.51], [6.258, 9.596, 6.848]], "W": [[10.283, 9.938, 0.357], [7.13, 3.535, 2.609]], "Zn": [[10.15, 5.731, 4.932], [1.76, 8.646, 9.698], [9.002, 6.489, 1.672], [0.857, 6.263, 1.746], [6.814, 2.625, 9.383], [9.896, 10.901, 6.299], [7.405, 0.719, 0.446], [4.471, 3.556, 0.161]]}}, "structure_relaxed_by_dft": {"cubic_cell_side_angstrom": 10.921, "positions_angstrom": {"In": [[4.588, 8.503, 8.12], [5.347, 4.994, 8.169], [2.772, 3.216, 8.277], [4.152, 3.315, 5.372], [4.262, 5.947, 2.538], [7.62, 8.676, 5.533], [4.922, 0.15, 6.072], [6.361, 6.817, 10.576], [6.461, 8.953, 2.472], [0.309, 3.067, 6.133], [0.285, 5.154, 9.461], [1.752, 0.579, 4.131], [3.865, 8.644, 4.678], [3.045, 6.095, 10.424], [1.968, 0.238, 7.438], [4.488, 0.915, 2.457], [9.786, 3.406, 0.878], [2.063, 6.074, 6.572], [1.689, 2.095, 0.092], [10.543, 8.02, 7.775], [7.538, 2.586, 6.01], [0.299, 8.357, 3.98], [7.459, 9.977, 8.599], [8.384, 5.174, 7.437], [2.842, 8.968, 1.541], [6.316, 5.886, 4.874], [1.618, 3.617, 3.279], [4.295, 0.346, 9.947], [9.621, 1.701, 9.043], [9.078, 0.318, 3.496]], "O": [[4.54, 6.672, 9.117], [4.295, 5.251, 4.501], [2.425, 4.125, 10.196], [2.404, 5.109, 2.065], [6.43, 3.08, 4.245], [8.971, 9.304, 7.119], [2.605, 10.833, 2.37], [10.872, 3.029, 9.97], [5.941, 10.739, 1.407], [2.469, 2.149, 6.421], [9.04, 10.734, 9.725], [9.321, 4.061, 5.79], [5.945, 2.86, 1.458], [0.555, 0.221, 10.866], [3.65, 4.649, 7.02], [0.608, 2.673, 1.722], [6.341, 0.655, 9.539], [8.202, 6.636, 5.66], [10.84, 1.254, 7.335], [3.738, 1.751, 0.603], [9.76, 6.252, 8.425], [10.431, 5.469, 0.48], [3.32, 9.466, 10.427], [3.611, 7.595, 6.47], [2.804, 10.407, 5.548], [1.041, 9.464, 8.068], [10.401, 8.521, 10.155], [0.998, 4.325, 7.66], [8.886, 10.684, 1.387], [0.304, 7.259, 5.872], [10.797, 10.322, 4.541], [8.177, 9.338, 3.671], [4.824, 5.45, 0.533], [7.114, 5.389, 9.211], [3.346, 2.306, 3.674], [10.372, 6.64, 3.125], [4.007, 10.506, 7.941], [2.469, 1.366, 9.191], [5.082, 10.442, 4.051], [8.256, 2.377, 10.738], [5.874, 7.871, 4.433], [2.301, 8.047, 3.464], [7.554, 7.579, 1.176], [0.111, 9.188, 1.834], [8.19, 2.856, 7.994], [4.652, 7.937, 1.95], [6.393, 5.269, 2.844], [6.275, 8.575, 9.453], [8.623, 4.565, 2.159], [4.95, 3.227, 9.224], [1.644, 6.74, 8.758], [1.15, 4.776, 4.969], [8.361, 2.123, 2.685], [8.358, 0.785, 5.428], [0.385, 2.091, 4.29], [5.476, 2.052, 6.435], [6.538, 4.606, 6.499], [1.861, 7.424, 0.524], [6.222, 9.545, 6.843]], "W": [[10.264, 9.921, 0.367], [7.12, 3.52, 2.629]], "Zn": [[10.126, 5.715, 4.914], [1.697, 8.612, 9.68], [8.997, 6.472, 1.685], [0.85, 6.245, 1.735], [6.791, 2.63, 9.364], [9.892, 10.854, 6.306], [7.375, 0.715, 0.444], [4.485, 3.535, 0.191]]}}, "run_times": ["r²SCAN response to a field in our DFT code, 4 runs (99 to 103 atoms): 32 to 34 s each on one H100."]}